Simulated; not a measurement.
{"formula": "CeUH2Cl4", "space_group": "P-6m2", "property": "orbital make-up of the electronic states", "method": {"name": "r²SCAN+rVV10, with Löwdin's projections of the states", "program": "our DFT code", "known_error": "In our tests on 61 crystals, our DFT code and VASP agreed within 0.05 eV on a centre and 1 point on a share nine times in ten, but another choice of orbitals often changes a share by 10 to 60% of itself, and typically moves a centre by 0.1 eV, or by 0.3 for an early metal's d and 0.7 for a metal's p."}, "notes": ["Our DFT code projects the states on free atoms' orbitals, made orthogonal by Löwdin's method, and our own script averages over energy, so counts and shares are approximate.", "A shell's centre is the mean energy of the middle 80% of its filled states, over all its element's atoms, and its marks are the means around their 10% and 90% points. Its count includes its share of the bonds, so a formally empty shell has one too.", "In reality the 5f states of U are much changed by spin–orbit coupling and by correlation, which are left out, so their figures are only a rough guide.", "The shares of the highest filled and the lowest empty state are means over any states that are degenerate with them. Those within 0.3 eV can differ, since a flatter band nearby can outweigh that state.", "The rest of the states lies in shells that aren't named, such as most elements' outer s, or in no orbital, as between the atoms. Most metals' empty p shells aren't projected on, so their neighbours' counts and shares take in part of that weight.", "The d shells of Ce and U are wide enough to take in part of the neighbours' states, so their weight in the filled states can be too high.", "These states are calculated without spin–orbit coupling, which would split Ce 4f, and could mix or swap the make-up of the band edges.", "The remaining notes are on the crystal's structure and ground state.", "r²SCAN leaves the 4f electron of trivalent Ce at the Fermi level, which can make an insulator a metal. A partly filled 4f shell has several states in r²SCAN, and a calculation can end in one that is up to 0.1 eV per atom above the lowest.", "A partly filled 5f shell has several states in r²SCAN, and a calculation can end in one that is up to 0.1 eV per atom above the lowest, with another gap and another ranking of the magnetic orders. In our tests, r²SCAN's volumes for metals with moments on uranium ran from 4% too small to 7% too large.", "r²SCAN puts the filled 5f levels of uranium too high and the empty ones too low, so the real gap may be much wider than r²SCAN's, as it was by 1.5 to 2 eV in our tests of three dioxides.", "The ground state's two gaps alone don't show whether spin–orbit coupling has inverted the bands.", "r²SCAN+rVV10 can choose the wrong magnetic order, or give one to a crystal that really has none."], "caution": "The crystal's structure or ground state is in some doubt; see the notes after the results.", "values": {"filled_shells": {"Ce 5d": {"electrons_per_atom": 1.6, "centre_eV": -5.12, "lower_mark_eV": null, "upper_mark_eV": -3.7}, "Ce 4f": {"electrons_per_atom": 1.2, "centre_eV": -1.08, "lower_mark_eV": -4.2, "upper_mark_eV": -0.7}, "U 6d": {"electrons_per_atom": 1.7, "centre_eV": -5.29, "lower_mark_eV": null, "upper_mark_eV": -3.1}, "U 5f": {"electrons_per_atom": 3.2, "centre_eV": -0.38, "lower_mark_eV": -2.8, "upper_mark_eV": -0.1}, "H 1s": {"electrons_per_atom": 1.1, "centre_eV": -4.35, "lower_mark_eV": -6.5, "upper_mark_eV": -3.6}, "Cl 3p": {"electrons_per_atom": 5.3, "centre_eV": -5.21, "lower_mark_eV": -6.2, "upper_mark_eV": -4.3}}, "shares_within_0.3_eV_of_the_valence_band_top_percent": {"U 5f": 93, "U 6d": 3, "Cl 3p": 3}, "shares_within_0.3_eV_of_the_conduction_band_bottom_percent": {"Ce 4f": 96, "Ce 5d": 2, "Cl 3p": 1}, "shares_of_the_highest_filled_state_percent": {"U 5f": 96, "Cl 3p": 3, "U 6d": 1}, "shares_of_the_lowest_empty_state_percent": {"Ce 4f": 97, "Ce 5d": 3, "the rest": 1}}, "structure": {"cell": {"a": 3.942, "c": 12.875}, "sites": [["Ce", "1a", 0, 0, 0], ["U", "1b", 0, 0, 0.5], ["H", "1c", "1/3", "2/3", 0], ["H", "1f", "2/3", "1/3", 0.5], ["Cl", "2h", "1/3", "2/3", 0.3621], ["Cl", "2i", "2/3", "1/3", 0.1386]], "relaxed_in": "r²SCAN+rVV10", "starting_structure": "a calculated one from the Open Quantum Materials Database"}, "ground_state": {"method": "r²SCAN+rVV10", "program": "our DFT code", "energy_above_hull_meV_per_atom": 37, "magnetic_order": "antiferromagnetic"}, "notes_on_the_results": {"notes": ["Part of Ce 5d lies far down, among the s bands, which pull its lower mark down to −8.0 eV, so that isn't given as a value.", "Part of U 6d lies far down, among the s bands, which pull its lower mark down to −7.9 eV, so that isn't given as a value.", "Energies are from the valence-band top, and states are counted down to −12 eV, or −17 for Ce 5d, U 6d and Cl 3p. A shell may have gaps between its marks, so its centre is a mean and needn't be a level. Weight in a distant band can pull a mark far out, and the centre too.", "The remaining notes are on the crystal's structure and ground state.", "The ground state's moments on uranium are the spins alone, without the orbital moments that spin–orbit coupling brings. The real moments on uranium, and their order, may be quite different, and in many such metals they vanish.", "In its magnetic order, a distortion strains the crystal by up to 0.2% and shifts atoms by up to 0.01 Å, which is averaged out in the structure that is given."]}, "run_times": {"this_property": ["Our DFT code, r²SCAN+rVV10 single point with density of states (16 atoms, 135 k-points, 560-point k-mesh for the density of states, spin-polarised): 2.5 min on 16 vCPUs (Intel Xeon)."]}}